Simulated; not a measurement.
{"formula": "YAu8Al4", "space_group": "I4/mmm", "property": "electric field gradients and quadrupole couplings", "method": {"name": "r²SCAN", "program": "dft", "known_error": "These runs use's own PAW data, which differ from the ground state's."}, "notes": ["The gradients are for atoms at rest. Vzz is the tensor's principal value of largest size. A coupling is the size of eQVzz/h, for the isotope's tabulated quadrupole moment Q (Stone, IAEA, INDC(NDS)-0833, 2021). A site's number counts its element's sites in the structure's order.", "Spin–orbit coupling is left out, which can move the gradients at and beside Au. In our tests it moved some heavy elements' by next to nothing, and Bi's in Bi₂Se₃ by over half."], "caution": "Some of these results are doubtful; see the notes after them.", "structure": {"cell": {"a": 9.099, "c": 5.527}, "sites": [["Y", "2a", 0, 0, 0], ["Au", "8i", 0.3246, 0, 0], ["Au", "8j", 0.2804, 0.5, 0], ["Al", "8f", 0.25, 0.25, 0.25]], "relaxed_in": "r²SCAN", "starting_structure": "a calculated one from the Alexandria database"}, "values": {"sites": {"Y": {"Vzz_1e21_V_per_m2": 6.4, "asymmetry": 0.0}, "Au1": {"Vzz_1e21_V_per_m2": 10.8, "asymmetry": 0.48, "Vzz_axis": "at right angles to c (towards a neighbouring Y)", "isotope": "197Au", "quadrupole_coupling_size_MHz": 143, "highest_NQR_line_MHz": 74.0}, "Au2": {"Vzz_1e21_V_per_m2": -5.88, "asymmetry": 0.05, "Vzz_axis": "at right angles to c", "isotope": "197Au", "quadrupole_coupling_size_MHz": 77.8, "highest_NQR_line_MHz": 38.9}, "Al": {"Vzz_1e21_V_per_m2": -0.84, "asymmetry": 0.94, "isotope": "27Al", "quadrupole_coupling_size_MHz": 2.98, "highest_NQR_line_MHz": 0.796}}}, "ground_state": {"method": "r²SCAN", "program": "dft", "energy_above_hull_meV_per_atom": 19, "magnetic_order": "none"}, "notes_on_the_results": {"notes": ["At Au2, a coarser mesh of k-points changes the gradient by 7%.", "By Löwdin's projections in the DFT code, Au1's d orbitals hold 9.66 electrons, and dxy + dx²−y² − (dxz + dyz)/2 − dz² is −0.04, with z along the axis of Vzz; Au2's d orbitals hold 9.65 electrons, and dxy + dx²−y² − (dxz + dyz)/2 − dz² is +0.07, with z along the axis of Vzz. These counts move charge from anions to cations, so they compare only between sites with like neighbours, and to about 0.03 electron. A positive imbalance makes Vzz more positive, but uneven p orbitals, which aren't counted, often outweigh it.", "The gradient at Au1 and Au2 is less sure than the known error says. Those of linear gold(I) were 11 to 38% too small, and those of square-planar gold(III) up to 1.9 mm/s off, most of all where the measured one is near zero.", "At Y and Al, a coarser mesh of k-points may change the gradient by up to a quarter, or by 0.04 × 10²¹ V/m² where it is small.", "Where the asymmetry is near 1, Vzz's sign and axis say little."]}, "run_times": {"this_property": ["r²SCAN single point with electric field gradients (13 atoms, 864 k-points): 64 s on 4 vCPUs (Intel Xeon).", "r²SCAN single point with electric field gradients on a coarser k-mesh as a check (13 atoms, 384 k-points): 24 s on 4 vCPUs (Intel Xeon).", "r²SCAN single point (13 atoms, 384 k-points): 53 s on 4 vCPUs (AMD EPYC).", "Together these used 9.4 vCPU-minutes."]}}